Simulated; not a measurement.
{"formula": "Ca5Cu2Sn", "space_group": "I4/mcm", "property": "orbital make-up of the electronic states", "method": {"name": "r²SCAN, with Löwdin's projections of the states", "program": "our DFT code", "known_error": "In our tests on 61 crystals, our DFT code and VASP agreed within 0.05 eV on a centre and 1 point on a share nine times in ten, but another choice of orbitals often changes a share by 10 to 60% of itself, and typically moves a centre by 0.1 eV, or by 0.3 for an early metal's d and 0.7 for a metal's p."}, "notes": ["Our DFT code projects the states on free atoms' orbitals, made orthogonal by Löwdin's method, and our own script averages over energy, so counts and shares are approximate.", "A shell's centre is the mean energy of the middle 80% of its filled states, over all its element's atoms, and its marks are the means around their 10% and 90% points. Its count includes its share of the bonds, so a formally empty shell has one too.", "Energies are from the Fermi level, and states are counted down to −12 eV, or −17 for Sn 5s and Sn 5p. A shell may have gaps between its marks, so its centre is a mean and needn't be a level. Weight in a distant band can pull a mark far out, and the centre too.", "Densities of states are of both spins, and are converged to about 5%, except beside narrow peaks and in dips. Those at the Fermi level are averaged over about 0.1 eV, so beside a steep edge they take in its tail.", "The rest of the states lies in shells that aren't named, such as most elements' outer s, or in no orbital, as between the atoms. Most metals' empty p shells aren't projected on, so their neighbours' counts and shares take in part of that weight.", "The empty d shell of Ca is projected on for the shares, and not for the counts.", "The d shell of Ca is wide enough to take in part of the neighbours' states, so its weight at the Fermi level can be too high.", "These states are calculated without spin–orbit coupling, which would split Sn 5p."], "values": {"filled_shells": {"Cu 3d": {"electrons_per_atom": 9.9, "centre_eV": -2.92, "lower_mark_eV": -3.4, "upper_mark_eV": -2.4}, "Sn 5s": {"electrons_per_atom": 1.8, "centre_eV": -7.16, "lower_mark_eV": -7.4, "upper_mark_eV": -4.5}, "Sn 5p": {"electrons_per_atom": 4.5, "centre_eV": -1.69, "lower_mark_eV": -2.8, "upper_mark_eV": -0.5}}, "states_at_the_fermi_level_per_eV_per_atom": 0.41, "mean_states_per_eV_per_atom_in_ranges_from_the_fermi_level": {"−1.5 to 0 eV": 0.48, "−0.3 to 0 eV": 0.68, "0 to 0.3 eV": 0.37, "0 to 1.5 eV": 0.74}, "shares_at_the_fermi_level_percent": {"Ca 3d": 46, "Sn 5p": 15, "Cu 3d": 2, "Sn 5s": 1, "the rest": 36}, "states_at_the_fermi_level_per_eV_per_atom_of_its_element": {"Ca 3d": 0.3, "Cu 3d": 0.034, "Sn 5s": 0.019, "Sn 5p": 0.49}}, "structure": {"cell": {"a": 7.818, "c": 14.903}, "sites": [["Ca", "4c", 0, 0, 0], ["Ca", "16l", 0.1771, 0.6771, 0.1393], ["Cu", "8h", 0.3929, 0.8929, 0], ["Sn", "4a", 0, 0, 0.25]], "relaxed_in": "r²SCAN", "starting_structure": "a calculated one from the Alexandria database"}, "ground_state": {"method": "r²SCAN", "program": "our DFT code", "energy_above_hull_meV_per_atom": 20, "magnetic_order": "none"}, "notes_on_the_results": {"notes": ["Within 1.5 eV of the Fermi level the density of states, per eV and atom and averaged over about 0.1 eV, is highest (1.22) at +1.05 eV. It stays above half of that from +0.38 to +1.23 eV. Within 1.5 eV of the Fermi level it is lowest (0.23) at −1.05 eV."]}, "run_times": {"this_property": ["Our DFT code, r²SCAN single point with density of states, 2 runs (16 atoms, 5×5×5 k-mesh, 10×10×10 k-mesh for the density of states): 60 s each on 16 vCPUs (Intel Xeon).", "Of these, the runs added for the analysis of the shells (methods run: r²SCAN) used 16 vCPU-minutes.", "Of these, the runs added for the analysis of the Fermi level (methods run: r²SCAN) used 16 vCPU-minutes.", "A calculation may also rest on runs that weren't added for it."]}}